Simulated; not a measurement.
{"formula": "InAl3Sb4", "space_group": "P-43m", "property": "Mössbauer parameters", "of": {"nucleus": "121Sb"}, "method": {"name": "r²SCAN+rVV10", "program": "dft", "known_error": "In our tests its isomer shifts missed 16 measured ones by 0.5 mm/s on average, and its quadrupole couplings missed 83 measured ones of various elements, three of them Sb's, by 10% in the median."}, "notes": ["The parameters are for atoms at rest. Velocities are for the γ ray of 37.13 keV. The coupling is eQVzz, for the ground level's tabulated quadrupole moment Q of −543 mb (Stone, IAEA, INDC(NDS)-0833, 2021).", "The isomer shift is against InSb, from the density at the nucleus by a straight line that is fitted to the measured shifts of 16 sites. In our tests that line put InSb itself at +0.47 mm/s, and not at zero. How well it ranks similar crystals hasn't been tested.", "Spin–orbit coupling is left out, which can move the gradients at and beside In and Sb. In our tests it moved some heavy elements' by next to nothing, and Bi's in Bi₂Se₃ by over half.", "The remaining notes are on the crystal's structure and ground state.", "Without spin–orbit coupling, a narrow gap in r²SCAN+rVV10 of a compound of Sb, Te, Hg or Tl can be too wide as well as too narrow.", "With spin–orbit coupling a gap in r²SCAN+rVV10 is usually too narrow, so it needn't be nearer the real one than the gap without."], "structure": {"cell": {"a": 6.245}, "sites": [["In", "1a", 0, 0, 0], ["Al", "3c", 0, 0.5, 0.5], ["Sb", "4e", 0.2582, 0.2582, 0.2582]], "relaxed_in": "r²SCAN+rVV10", "starting_structure": "an ordered model of a disordered alloy, made by putting other elements into a structure from the Materials Project or the Crystallography Open Database and relaxing it with the learned potential PET-OMat"}, "values": {"sites": {"Sb": {"isomer_shift_mm_per_s": 1.22, "quadrupole_coupling_mm_per_s": -1.2, "Vzz_1e21_V_per_m2": 2.73, "asymmetry": 0, "Vzz_axis": "along ⟨111⟩ (towards a neighbouring In)"}}}, "ground_state": {"method": "r²SCAN+rVV10", "program": "dft", "energy_above_hull_meV_per_atom": 6, "magnetic_order": "none"}, "notes_on_the_results": {"notes": ["By Löwdin's projections, Sb's valence shell holds 1.43 s and 3.60 p electrons, of which the p orbital along the axis of Vzz holds 1.20 electrons, and the two across it 1.20 each on average. These counts move charge from anions to cations, so they compare only between sites with like neighbours, and to about 0.03 electron. In our tests an imbalance of under 0.2 electron followed the gradient poorly. In a few test crystals an s electron was worth about −19 mm/s of shift, and a p electron +1."]}, "run_times": {"this_property": ["r²SCAN+rVV10 single point with electric field gradients (8 atoms, 256 k-points): 10 s on 4 vCPUs (AMD EPYC).", "r²SCAN+rVV10 single point (8 atoms, 256 k-points): 13 s on 4 vCPUs (AMD EPYC).", "Together these used 92 vCPU-seconds."]}}